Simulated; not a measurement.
{"formula": "Sn4Sb3Se", "space_group": "Cmmm", "property": "optical response and colour of a metal", "method": {"name": "r²SCAN+rVV10", "program": "dft", "known_error": "In our tests on 21 metals, its reflectance near 633 nm missed the measured one by 4 percentage points in the median, but by 19 to 28 in copper, TiN and AuAl₂, and in an earlier test by 38 in VN."}, "notes": ["The spectrum is that of independent particles, without local fields or spin–orbit coupling. The free electrons' damping isn't calculated, but taken as 0.1 eV. The transitions between bands are smeared by 0.1 eV, and their lifetimes, which would smooth peaks and dips, are left out.", "A reflectance is a flat surface's at normal incidence, and the colour is that of its mirror reflection in daylight. They and ε are means over polarisations. The film is free-standing and has that mean ε, and the sunlight is AM1.5G. The sphere is far smaller than the wavelength, and a value for a range is a mean over photon energy. The dip is the lowest clear local minimum from 390 to 750 nm, and its place is only rough.", "The lowest plasmon is taken as the first energy at which ε₁ rises through zero with an ε₂ under 2, or under 5 if that zero is sharp. The strongest peak of energy loss can lie far higher. Over 8 eV ε₁ often grazes zero, so the plasmon can be many eV wide, and another zero could have counted. Its energy hasn't been tested against measurement."], "structure": {"cell": {"a": 8.582, "b": 12.158, "c": 4.273}, "sites": [["Sn", "4g", 0.2483, 0, 0], ["Sn", "4j", 0, 0.2512, 0.5], ["Sb", "2c", 0.5, 0, 0.5], ["Sb", "4e", 0.25, 0.25, 0], ["Se", "2d", 0, 0, 0.5]], "relaxed_in": "r²SCAN+rVV10", "starting_structure": "a calculated one from the Alexandria database"}, "values": {"unscreened_plasma_energy_of_free_electrons_eV": 6.53, "least_unscreened_plasma_energy_over_polarisations_eV": 6.3, "polarisation_of_plasmon_and_onset": "none, as they are those of the mean ε", "lowest_plasmon_eV": 15.03, "interband_onset_eV": null, "reflectance_percent": {"450 nm": 78, "550 nm": 76, "633 nm": 73, "650 nm": 73}, "permittivity_at_633_nm": {"ε1": -19, "ε2": 30}, "dip_in_reflectance": {"wavelength_nm": 620, "reflectance_percent": 73}, "interband_ε2": {"0.5 eV": 104, "0.75 eV": 72, "1 eV": 33, "1.25 eV": 43, "1.5 eV": 52, "2 eV": 30, "3 eV": 10, "5 eV": 2.5}, "plasmonic_quality_−ε1/ε2_at_633_nm": 0.64, "colour_CIELAB": {"L*": 90, "a*": -1, "b*": -2, "C*": 2}, "sunlight_absorbed_by_an_opaque_piece_percent": 23, "daylight_through_a_10_nm_film_percent": 12, "width_of_hyperbolic_range_eV": 0.0, "absorption_of_a_small_sphere_in_water_um2_per_um3": {"400 to 700 nm": 8.0, "700 to 1350 nm": 2.7}, "mean_interband_ε2_from_800_to_2500_nm": 58}, "ground_state": {"method": "r²SCAN+rVV10", "program": "dft", "energy_above_hull_meV_per_atom": 38, "magnetic_order": "none"}, "notes_on_the_results": {"notes": ["The free electrons' plasma energy is 6.53 eV (6.3 along a, 6.9 along b and 6.3 along c). With the transitions between bands, the lowest plasmon lies at 15.03 eV, where the mean ε₁ rises through zero and ε₂, with the free electrons' part, is 0.27.", "Up to 8 eV, the mean ε₂ of the transitions between bands has local peaks of 52 at 1.4 eV and 5.6 at 6.5 eV. It is already over 1 at 0.3 eV, the lowest energy that is looked at, so no onset is given. A clear window, in which it stays under 1 just above the plasmon, is looked for only where the plasmon lies under 5 eV.", "Between 0.5 and 5 eV, a small sphere of it in water absorbs with its most prominent peak at 4.80 eV, where its cross-section for each volume is 219 μm² per μm³ and ε is −3.5 + 2.3i for the polarisation that absorbs most. The sphere's plasmon needs ε₁ near −3.5 and a small ε₂.", "From 1.21 eV to 1.40 eV, ε₁ is negative for one polarisation and positive for another. But to count as hyperbolic it has to be larger in size than ε₂ in both, and no such range is 0.05 eV wide. Within that stretch it comes nearest at 1.28 eV, where ε is −16 + 46i along a, 4.1 + 43i along b and −17 + 53i along c."]}, "run_times": {"this_property": ["r²SCAN+rVV10 single point with independent-particle optics (8 atoms, 250 k-points, 121 bands, k·p interpolation between the k-points): 1.9 min on 4 vCPUs (AMD EPYC)."]}}